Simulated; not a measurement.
{"material": "amorphous Mg₁O₀.₇₃N₀.₁₈ on monolayer WSe₂", "family": "amorphous insulators on monolayer channels", "design": {"channel": "WSe2", "host": "Mg", "guest": null, "share": 0.3, "nitrogen": 0.2}, "what": "one periodic stack of amorphous Mg₁O₀.₇₃N₀.₁₈ and monolayer WSe₂, with two interfaces", "formula": "Mg84W12H8N16O64Se24", "method": "A stack is periodic, with one perfect trigonal prismatic sheet of 12 formula units between the two faces of a film of the insulator. The film was melted and quenched alone by the learned potential PET-MAD, with every mass set to 25 u, and four hydrogens on each face, which extra anions balance (two H₂O in an oxide). Restraints kept it within 21 Å, the anions apart, and each hydrogen on an anion near its face. That potential, with D3's dispersion, laid the sheet on the film and set the stack's height. Then r²SCAN+rVV10 relaxed its atoms for up to about eight steps at Γ, and r²SCAN at one other k-point lined up the sheet and the film's middle by the potentials at their atoms. The insulator's edges are medians over 6 cells of the glass alone, which PET-MAD quenched and r²SCAN relaxed. They are from PBE0 with 1/ε∞ of exact exchange, in one snapshot of PET-MAD's zero-point and 300 K vibrations. The sheet is cut from the 2H crystal, as r²SCAN+rVV10 relaxes that. Its edges are the free sheet's in HSE06, each moved as spin–orbit coupling moves r²SCAN's. The code is our DFT code, but for the crystal, the spin–orbit shifts and the glass's ε∞, which are VASP's.", "check_against_measurements": {"summary": "This method failed its check, against 20 barriers for holes by photoemission on MoS₂ and WS₂ of one or more layers. A change of insulator was 1.31 eV off (root mean square), where 0.5 was allowed and predicting no change gives 1.28. The values were 1.0 eV off, and the worst, one each of TiO₂ and ZnO, 2.5 eV. Three changes of channel on silica were 0.95 eV off, against 0.57. Six conduction edges by internal photoemission were from 0.4 eV too low to 1.4 eV too high. These figures are from before hydrogen was tethered to the anions in the melt. The channel's gap, which the barrier for electrons subtracts, is unchecked, as are the density, the permittivity and the bonds.", "properties": {}}, "caveats": ["The barriers rest on the dipoles of the film's faces, which the potential and the assumed amount of hydrogen set, and the standard errors leave that out. The potential feels no long-range field, and nothing keeps a film unpolarised. So a stack's barriers are for the film's middle, between faces whose own can differ by 2 eV. An insulator that is grown on a sheet may meet it quite differently, and its screening of the sheet's gap isn't included.", "A stack has a gap if r²SCAN gives it over 0.3 eV at its one k-point. The others are averaged in, and the mean is unsound if they are the majority.", "By our own rule, a cell is partly crystallised if its cations' strongest Bragg peak is over half a perfect crystal's. Glassy ones have 0.15 to 0.4 of it, and some lie between.", "The hybrid's gaps of these glasses can miss those of real films by about 2 eV either way. Silica's is 9.9 eV against a measured 8.9 (Afanas'ev and Stesmans, 2000).", "The quick quench leaves defects in some films, such as molecules of water, or silicon with under four anions."], "this_stack": {"electron_barrier_ev": 1.955, "hole_barrier_ev": 0.102, "r2scan_gap_at_one_k_point_ev": 0.558}, "mean_of_all_stacks": {"electron_barrier_ev": 1.751, "hole_barrier_ev": 0.305, "percent_with_a_gap": 93.75}, "partly_crystallised": false, "strongest_bragg_peak_of_the_cations": 0.206, "closest_pair_across_without_hydrogen": {"atoms": "Se–Mg", "angstrom": 2.69}, "hydrogens_on_no_anion": 0, "quench_ps": 14.4, "structure_from_learned_potential": {"lattice_angstrom": [[11.424, 0.0, 0.0], [-5.712, 9.894, 0.0], [0.0, 0.0, 27.231]], "sites_fractional": [["W", 0.1381, 0.6588, 0.0536], ["Se", 0.8048, 0.3246, 0.9925], ["Se", 0.8029, 0.3266, 0.1145], ["W", 0.3036, 0.9914, 0.0532], ["Se", 0.9715, 0.6594, 0.9935], ["Se", 0.9692, 0.658, 0.114], ["W", 0.1333, 0.1549, 0.0541], ["Se", 0.8038, 0.8265, 0.9914], ["Se", 0.8016, 0.8233, 0.1143], ["W", 0.3026, 0.4932, 0.0536], ["Se", 0.9699, 0.1585, 0.9929], ["Se", 0.9693, 0.158, 0.1157], ["W", 0.4699, 0.8268, 0.0526], ["Se", 0.1358, 0.4911, 0.9925], ["Se", 0.1371, 0.4926, 0.1155], ["W", 0.4713, 0.3238, 0.0536], ["Se", 0.1363, 0.9915, 0.9921], ["Se", 0.1349, 0.9882, 0.1138], ["W", 0.6372, 0.6593, 0.052], ["Se", 0.3011, 0.3227, 0.9952], ["Se", 0.3027, 0.3238, 0.1136], ["W", 0.8034, 0.9916, 0.0538], ["Se", 0.4687, 0.6584, 0.9917], ["Se", 0.4715, 0.6614, 0.1127], ["W", 0.6369, 0.1588, 0.0534], ["Se", 0.3026, 0.8251, 0.9917], ["Se", 0.3042, 0.8258, 0.1144], ["W", 0.8034, 0.4913, 0.0526], ["Se", 0.4704, 0.1577, 0.9921], ["Se", 0.47, 0.1579, 0.1148], ["W", 0.9682, 0.8249, 0.053], ["Se", 0.6353, 0.49, 0.9913], ["Se", 0.6385, 0.4932, 0.1132], ["W", 0.9706, 0.3254, 0.0543], ["Se", 0.6383, 0.9931, 0.9922], ["Se", 0.6359, 0.9918, 0.1144], ["O", 0.8024, 0.2751, 0.3779], ["Mg", 0.9642, 0.0918, 0.7094], ["Mg", 0.4239, 0.7698, 0.8013], ["O", 0.2124, 0.9319, 0.2923], ["Mg", 0.6542, 0.5643, 0.5136], ["O", 0.7114, 0.7004, 0.458], ["Mg", 0.727, 0.1003, 0.7525], ["Mg", 0.88, 0.4081, 0.7583], ["Mg", 0.341, 0.8324, 0.5017], ["O", 0.0002, 0.9043, 0.4685], ["O", 0.1389, 0.1063, 0.7297], ["O", 0.0119, 0.0677, 0.2701], ["Mg", 0.2488, 0.0297, 0.7024], ["Mg", 0.0903, 0.8129, 0.842], ["Mg", 0.3574, 0.1277, 0.2749], ["O", 0.8709, 0.766, 0.2558], ["Mg", 0.9129, 0.4744, 0.3821], ["O", 0.7021, 0.4598, 0.2669], ["Mg", 0.3225, 0.237, 0.3793], ["Mg", 0.5198, 0.7574, 0.3131], ["O", 0.3987, 0.0562, 0.7467], ["Mg", 0.6795, 0.684, 0.3688], ["O", 0.1062, 0.9544, 0.5974], ["Mg", 0.6053, 0.3305, 0.8099], ["Mg", 0.2532, 0.1494, 0.5847], ["O", 0.3465, 0.3866, 0.8851], ["O", 0.0449, 0.5444, 0.7139], ["Mg", 0.4131, 0.8098, 0.4039], ["Mg", 0.4869, 0.5712, 0.5862], ["Mg", 0.3447, 0.337, 0.4907], ["Mg", 0.7276, 0.9171, 0.5986], ["O", 0.114, 0.8379, 0.7088], ["O", 0.3601, 0.8791, 0.652], ["O", 0.2419, 0.0877, 0.2166], ["N", 0.969, 0.6229, 0.8719], ["N", 0.8219, 0.2321, 0.2445], ["O", 0.8735, 0.044, 0.7778], ["N", 0.8592, 0.0697, 0.4293], ["O", 0.1887, 0.3577, 0.4863], ["O", 0.6411, 0.4019, 0.484], ["N", 0.9155, 0.8327, 0.3627], ["O", 0.3964, 0.5821, 0.8033], ["O", 0.1299, 0.2199, 0.3773], ["Mg", 0.5201, 0.2435, 0.5234], ["Mg", 0.3661, 0.464, 0.2733], ["Mg", 0.7219, 0.8534, 0.7735], ["Mg", 0.9666, 0.2508, 0.3779], ["O", 0.5137, 0.3682, 0.7539], ["O", 0.5858, 0.9155, 0.7729], ["O", 0.138, 0.2203, 0.8246], ["N", 0.5544, 0.6019, 0.3061], ["Mg", 0.6858, 0.5138, 0.7161], ["Mg", 0.1708, 0.56, 0.3345], ["N", 0.2945, 0.5331, 0.5989], ["Mg", 0.7747, 0.2444, 0.5618], ["O", 0.7378, 0.0871, 0.5986], ["Mg", 0.773, 0.5876, 0.6032], ["O", 0.9149, 0.3802, 0.609], ["O", 0.1608, 0.8128, 0.525], ["O", 0.7064, 0.3709, 0.675], ["O", 0.9319, 0.8141, 0.8013], ["Mg", 0.8359, 0.4724, 0.4895], ["O", 0.8637, 0.9523, 0.6581], ["Mg", 0.9861, 0.8367, 0.5368], ["Mg", 0.5505, 0.3182, 0.626], ["O", 0.5664, 0.0267, 0.4034], ["Mg", 0.4571, 0.9272, 0.7184], ["O", 0.867, 0.6229, 0.5409], ["Mg", 0.9231, 0.5188, 0.6583], ["Mg", 0.2348, 0.4199, 0.8255], ["Mg", 0.4013, 0.7427, 0.613], ["Mg", 0.5177, 0.3835, 0.895], ["Mg", 0.4027, 0.0545, 0.4098], ["O", 0.9152, 0.2413, 0.7113], ["O", 0.4528, 0.2166, 0.8554], ["O", 0.1122, 0.2307, 0.6007], ["O", 0.9913, 0.558, 0.3167], ["Mg", 0.619, 0.1793, 0.3515], ["Mg", 0.199, 0.973, 0.4735], ["Mg", 0.2686, 0.3603, 0.6403], ["O", 0.4255, 0.8843, 0.5637], ["O", 0.7057, 0.9367, 0.3124], ["Mg", 0.5865, 0.4099, 0.4186], ["Mg", 0.7443, 0.1619, 0.4398], ["Mg", 0.4143, 0.6052, 0.7273], ["N", 0.0627, 0.4295, 0.8018], ["O", 0.0889, 0.5143, 0.5192], ["O", 0.9523, 0.5982, 0.4392], ["Mg", 0.0175, 0.3502, 0.4762], ["Mg", 0.568, 0.2163, 0.7204], ["Mg", 0.117, 0.8927, 0.3538], ["N", 0.1399, 0.3911, 0.2818], ["Mg", 0.6677, 0.6111, 0.2436], ["Mg", 0.0951, 0.4, 0.7255], ["O", 0.5016, 0.2403, 0.3828], ["N", 0.3237, 0.1557, 0.5125], ["Mg", 0.9787, 0.454, 0.8643], ["O", 0.637, 0.5019, 0.8467], ["O", 0.4896, 0.8497, 0.2488], ["O", 0.2704, 0.4169, 0.7097], ["O", 0.4089, 0.414, 0.4203], ["Mg", 0.5417, 0.0333, 0.6142], ["Mg", 0.2479, 0.876, 0.5916], ["Mg", 0.1927, 0.7262, 0.6847], ["O", 0.8964, 0.261, 0.8783], ["O", 0.8243, 0.5427, 0.7678], ["Mg", 0.5407, 0.5371, 0.7942], ["Mg", 0.0147, 0.8159, 0.648], ["Mg", 0.6765, 0.2829, 0.2487], ["Mg", 0.8576, 0.9013, 0.3008], ["Mg", 0.0201, 0.0305, 0.4083], ["O", 0.3266, 0.7194, 0.7328], ["Mg", 0.9796, 0.2048, 0.2387], ["N", 0.0882, 0.4564, 0.4032], ["N", 0.357, 0.2269, 0.6523], ["O", 0.3472, 0.681, 0.4658], ["Mg", 0.0716, 0.9358, 0.2465], ["Mg", 0.8299, 0.9147, 0.48], ["Mg", 0.1623, 0.6297, 0.7792], ["Mg", 0.5069, 0.6428, 0.4509], ["O", 0.6189, 0.0867, 0.6881], ["Mg", 0.6999, 0.9562, 0.3834], ["N", 0.8356, 0.6627, 0.668], ["Mg", 0.5649, 0.4259, 0.319], ["O", 0.5927, 0.4809, 0.5849], ["N", 0.4768, 0.4885, 0.2097], ["O", 0.8538, 0.9078, 0.5519], ["O", 0.2203, 0.044, 0.3998], ["Mg", 0.3562, 0.0232, 0.8171], ["O", 0.5626, 0.7653, 0.3931], ["Mg", 0.9344, 0.7259, 0.7388], ["Mg", 0.0895, 0.3966, 0.5869], ["Mg", 0.8902, 0.729, 0.4285], ["Mg", 0.1372, 0.6216, 0.4497], ["O", 0.3397, 0.7482, 0.3361], ["O", 0.0878, 0.6942, 0.6217], ["N", 0.2712, 0.8011, 0.8263], ["Mg", 0.3253, 0.2801, 0.7243], ["Mg", 0.2843, 0.5382, 0.5197], ["Mg", 0.3678, 0.8967, 0.2894], ["O", 0.5932, 0.2104, 0.5806], ["O", 0.3525, 0.2862, 0.3062], ["O", 0.2953, 0.874, 0.4373], ["N", 0.6265, 0.6704, 0.7373], ["Mg", 0.1538, 0.2272, 0.3062], ["Mg", 0.7927, 0.2211, 0.6564], ["O", 0.7213, 0.5284, 0.37], ["Mg", 0.2645, 0.1881, 0.8604], ["N", 0.5264, 0.1103, 0.2848], ["O", 0.1843, 0.0052, 0.8399], ["O", 0.7032, 0.2515, 0.7772], ["Mg", 0.8237, 0.6252, 0.8305], ["Mg", 0.6614, 0.0409, 0.2645], ["O", 0.5812, 0.7474, 0.622], ["Mg", 0.2257, 0.398, 0.4154], ["Mg", 0.9677, 0.2171, 0.8193], ["Mg", 0.0545, 0.0244, 0.795], ["Mg", 0.0458, 0.6311, 0.5554], ["Mg", 0.9851, 0.0398, 0.601], ["Mg", 0.7189, 0.7578, 0.6733], ["O", 0.8254, 0.2926, 0.4939], ["Mg", 0.8605, 0.6256, 0.3067], ["Mg", 0.9661, 0.4105, 0.2728], ["O", 0.4676, 0.5417, 0.5137], ["H", 0.2455, 0.1534, 0.1938], ["H", 0.4686, 0.4032, 0.1948], ["H", 0.4654, 0.8051, 0.2175], ["H", 0.4447, 0.526, 0.1823], ["H", 0.8439, 0.2058, 0.9051], ["H", 0.2601, 0.7707, 0.8624], ["H", 0.9557, 0.6348, 0.9082], ["H", 0.3117, 0.4015, 0.9152]]}, "structure_after_r2scan": {"lattice_angstrom": [[11.424, 0.0, 0.0], [-5.712, 9.894, 0.0], [0.0, 0.0, 27.231]], "sites_fractional": [["W", 0.0499, 0.5821, 0.0535], ["Se", 0.7174, 0.2476, 0.9906], ["Se", 0.7156, 0.2472, 0.115], ["W", 0.2157, 0.9147, 0.053], ["Se", 0.883, 0.5819, 0.9928], ["Se", 0.8819, 0.5801, 0.1151], ["W", 0.0475, 0.0804, 0.0536], ["Se", 0.7169, 0.7492, 0.9914], ["Se", 0.7136, 0.7467, 0.115], ["W", 0.2146, 0.4145, 0.0525], ["Se", 0.8821, 0.0811, 0.9919], ["Se", 0.8816, 0.0816, 0.1152], ["W", 0.3811, 0.75, 0.0521], ["Se", 0.0482, 0.4154, 0.9915], ["Se", 0.049, 0.4143, 0.1149], ["W", 0.3805, 0.2445, 0.0521], ["Se", 0.0473, 0.9137, 0.9921], ["Se", 0.0486, 0.9138, 0.1149], ["W", 0.5493, 0.5833, 0.0524], ["Se", 0.2121, 0.2445, 0.9919], ["Se", 0.2166, 0.2491, 0.114], ["W", 0.7159, 0.9144, 0.0532], ["Se", 0.3815, 0.583, 0.9913], ["Se", 0.3808, 0.5839, 0.1126], ["W", 0.5499, 0.083, 0.0521], ["Se", 0.2139, 0.7482, 0.991], ["Se", 0.2164, 0.7493, 0.1147], ["W", 0.7182, 0.4126, 0.0526], ["Se", 0.3812, 0.0792, 0.9905], ["Se", 0.3837, 0.0814, 0.114], ["W", 0.8808, 0.7475, 0.0537], ["Se", 0.5504, 0.4142, 0.9924], ["Se", 0.55, 0.4129, 0.1119], ["W", 0.8819, 0.2479, 0.0532], ["Se", 0.5502, 0.9157, 0.9911], ["Se", 0.5484, 0.9159, 0.1138], ["O", 0.8193, 0.2886, 0.3763], ["Mg", 0.9836, 0.1117, 0.7106], ["Mg", 0.4406, 0.7869, 0.8031], ["O", 0.2278, 0.9413, 0.2917], ["Mg", 0.6747, 0.5799, 0.5124], ["O", 0.7311, 0.7166, 0.4568], ["Mg", 0.7434, 0.1181, 0.7535], ["Mg", 0.8951, 0.4235, 0.7558], ["Mg", 0.3605, 0.8496, 0.5012], ["O", 0.0197, 0.921, 0.4679], ["O", 0.1593, 0.128, 0.7322], ["O", 0.03, 0.0802, 0.2689], ["Mg", 0.2672, 0.0499, 0.7039], ["Mg", 0.1098, 0.8331, 0.8441], ["Mg", 0.3701, 0.1365, 0.2726], ["O", 0.8853, 0.7779, 0.254], ["Mg", 0.93, 0.4881, 0.3812], ["O", 0.7162, 0.4706, 0.2653], ["Mg", 0.3404, 0.2503, 0.3783], ["Mg", 0.5379, 0.77, 0.3134], ["O", 0.4163, 0.0744, 0.7483], ["Mg", 0.6979, 0.6959, 0.3689], ["O", 0.1288, 0.9737, 0.5982], ["Mg", 0.6248, 0.349, 0.8111], ["Mg", 0.2766, 0.1686, 0.586], ["O", 0.36, 0.4, 0.8905], ["O", 0.0649, 0.5632, 0.7135], ["Mg", 0.431, 0.8232, 0.403], ["Mg", 0.5077, 0.5877, 0.5854], ["Mg", 0.3644, 0.3528, 0.4902], ["Mg", 0.75, 0.9366, 0.5991], ["O", 0.1362, 0.8561, 0.7093], ["O", 0.3828, 0.8949, 0.6521], ["O", 0.2514, 0.0872, 0.2125], ["N", 0.9887, 0.6447, 0.8755], ["N", 0.8377, 0.246, 0.2404], ["O", 0.8918, 0.0623, 0.7789], ["N", 0.8786, 0.0854, 0.4282], ["O", 0.2087, 0.3741, 0.4854], ["O", 0.6625, 0.4173, 0.4835], ["N", 0.9336, 0.8446, 0.3613], ["O", 0.4164, 0.5993, 0.8057], ["O", 0.1493, 0.2357, 0.3765], ["Mg", 0.5421, 0.2608, 0.5239], ["Mg", 0.3816, 0.4774, 0.2738], ["Mg", 0.7384, 0.8723, 0.7744], ["Mg", 0.9846, 0.2648, 0.3784], ["O", 0.535, 0.3876, 0.7555], ["O", 0.603, 0.9337, 0.775], ["O", 0.1521, 0.2388, 0.8285], ["N", 0.5704, 0.6128, 0.3058], ["Mg", 0.7081, 0.5327, 0.7169], ["Mg", 0.1861, 0.5724, 0.3338], ["N", 0.3153, 0.5507, 0.5985], ["Mg", 0.7961, 0.2619, 0.5621], ["O", 0.759, 0.1061, 0.6004], ["Mg", 0.7949, 0.6144, 0.6021], ["O", 0.9351, 0.3995, 0.6087], ["O", 0.1827, 0.8331, 0.525], ["O", 0.7306, 0.3865, 0.6778], ["O", 0.9547, 0.8334, 0.8026], ["Mg", 0.8577, 0.4889, 0.4895], ["O", 0.885, 0.9713, 0.6593], ["Mg", 0.0095, 0.857, 0.5366], ["Mg", 0.5744, 0.3389, 0.6271], ["O", 0.5836, 0.0402, 0.4022], ["Mg", 0.4749, 0.9451, 0.7195], ["O", 0.8889, 0.6427, 0.5401], ["Mg", 0.9443, 0.5391, 0.6574], ["Mg", 0.2515, 0.4391, 0.8269], ["Mg", 0.4235, 0.7598, 0.6125], ["Mg", 0.5326, 0.4037, 0.8939], ["Mg", 0.4206, 0.0682, 0.4086], ["O", 0.9335, 0.262, 0.7132], ["O", 0.4703, 0.2361, 0.8571], ["O", 0.1334, 0.2489, 0.6023], ["O", 0.0071, 0.5706, 0.3151], ["Mg", 0.6358, 0.1915, 0.3498], ["Mg", 0.2193, 0.9916, 0.4733], ["Mg", 0.2908, 0.3803, 0.6413], ["O", 0.4478, 0.902, 0.5631], ["O", 0.7246, 0.9525, 0.3112], ["Mg", 0.6059, 0.4219, 0.4179], ["Mg", 0.7623, 0.1772, 0.439], ["Mg", 0.4353, 0.6252, 0.7284], ["N", 0.0825, 0.4503, 0.8026], ["O", 0.1088, 0.5336, 0.5177], ["O", 0.9705, 0.6133, 0.4381], ["Mg", 0.038, 0.3674, 0.4761], ["Mg", 0.586, 0.2336, 0.7218], ["Mg", 0.1361, 0.9037, 0.3544], ["N", 0.1544, 0.4027, 0.2801], ["Mg", 0.6825, 0.623, 0.2437], ["Mg", 0.1157, 0.4204, 0.7261], ["O", 0.5194, 0.254, 0.3805], ["N", 0.3448, 0.1725, 0.5132], ["Mg", 0.9917, 0.4735, 0.8627], ["O", 0.6576, 0.523, 0.8482], ["O", 0.5074, 0.861, 0.2479], ["O", 0.2915, 0.4371, 0.711], ["O", 0.4285, 0.4276, 0.4191], ["Mg", 0.5624, 0.0504, 0.6149], ["Mg", 0.2702, 0.8939, 0.5915], ["Mg", 0.2144, 0.7439, 0.6844], ["O", 0.9047, 0.2802, 0.8784], ["O", 0.8467, 0.5622, 0.7696], ["Mg", 0.5621, 0.5571, 0.7947], ["Mg", 0.0377, 0.8329, 0.6482], ["Mg", 0.6905, 0.2947, 0.2473], ["Mg", 0.8746, 0.9144, 0.3003], ["Mg", 0.0388, 0.0452, 0.4072], ["O", 0.3456, 0.7373, 0.7345], ["Mg", 0.9964, 0.2184, 0.2402], ["N", 0.1063, 0.4711, 0.4021], ["N", 0.3797, 0.2478, 0.6537], ["O", 0.3688, 0.6982, 0.4655], ["Mg", 0.0842, 0.9421, 0.2466], ["Mg", 0.8505, 0.9323, 0.4799], ["Mg", 0.1786, 0.6499, 0.7789], ["Mg", 0.5271, 0.6604, 0.4508], ["O", 0.6371, 0.104, 0.6896], ["Mg", 0.7183, 0.9703, 0.3827], ["N", 0.8568, 0.68, 0.6682], ["Mg", 0.5813, 0.4364, 0.3186], ["O", 0.6157, 0.499, 0.5845], ["N", 0.4905, 0.4969, 0.2095], ["O", 0.8763, 0.9265, 0.5522], ["O", 0.2386, 0.0583, 0.3991], ["Mg", 0.3733, 0.0419, 0.8186], ["O", 0.5809, 0.7794, 0.3915], ["Mg", 0.9559, 0.7458, 0.7395], ["Mg", 0.1097, 0.4142, 0.5882], ["Mg", 0.9106, 0.7456, 0.4284], ["Mg", 0.1568, 0.6386, 0.4482], ["O", 0.3558, 0.7595, 0.3352], ["O", 0.1103, 0.7132, 0.6212], ["N", 0.288, 0.8197, 0.8279], ["Mg", 0.3476, 0.301, 0.7253], ["Mg", 0.3041, 0.5546, 0.5193], ["Mg", 0.384, 0.907, 0.2883], ["O", 0.6147, 0.2292, 0.5818], ["O", 0.3672, 0.2962, 0.3039], ["O", 0.3109, 0.8861, 0.4357], ["N", 0.6476, 0.6903, 0.7382], ["Mg", 0.1705, 0.2397, 0.3057], ["Mg", 0.8103, 0.2424, 0.6577], ["O", 0.7386, 0.5401, 0.3686], ["Mg", 0.2802, 0.2068, 0.8631], ["N", 0.5419, 0.1211, 0.2825], ["O", 0.2024, 0.025, 0.843], ["O", 0.7214, 0.2689, 0.7791], ["Mg", 0.8442, 0.6459, 0.8317], ["Mg", 0.6772, 0.0523, 0.2627], ["O", 0.6044, 0.7643, 0.6214], ["Mg", 0.2456, 0.4138, 0.4144], ["Mg", 0.9832, 0.2375, 0.8199], ["Mg", 0.0724, 0.0443, 0.7972], ["Mg", 0.0679, 0.6508, 0.5548], ["Mg", 0.0075, 0.0578, 0.6022], ["Mg", 0.7408, 0.7763, 0.6741], ["O", 0.8448, 0.3072, 0.4934], ["Mg", 0.8765, 0.639, 0.307], ["Mg", 0.9827, 0.4256, 0.2707], ["O", 0.4878, 0.5571, 0.513], ["H", 0.2436, 0.157, 0.1957], ["H", 0.4842, 0.4065, 0.2023], ["H", 0.4831, 0.8095, 0.218], ["H", 0.4505, 0.516, 0.1796], ["H", 0.8214, 0.222, 0.8949], ["H", 0.2748, 0.7868, 0.8638], ["H", 0.9735, 0.6552, 0.9117], ["H", 0.3283, 0.4274, 0.9184]]}, "definitions": "The barrier for holes is the channel's valence edge less the insulator's, and that for electrons is the insulator's conduction edge less the channel's. By our own rule, the glass's valence edge passes over one filled level for every 20 anions, which in oxides usually puts it 0.2 to 0.7 eV under the highest, and with nitrogen can put it further. Its conduction edge passes over up to as many empty levels that are spread over fewer than ten atoms.", "run_times": ["r²SCAN and HSE06 on the channel in our DFT code, 2 runs (3 to 12 atoms): 24 to 45 s each on 16 vCPUs (AMD EPYC, Intel Xeon).", "melt, quench and vibrations of the glass with PET-MAD, 6 runs (136 atoms): 2,658 to 3,147 s each on 4 vCPUs (AMD EPYC).", "r²SCAN relaxation of the glass in our DFT code, 6 runs (136 atoms): 67 to 724 s each on 16 vCPUs (AMD EPYC, Intel Xeon).", "levels of the glass in our DFT code, once with HSE06 and twice with dielectric-dependent PBE0, 6 runs (136 atoms): 313 to 885 s each on 16 vCPUs (AMD EPYC, Intel Xeon).", "melt and quench of the film with PET-MAD, 16 runs (172 atoms): 2,345 to 2,972 s each on 4 vCPUs (AMD EPYC).", "relaxation of the sheet on the film with PET-MAD and D3, 16 runs (208 atoms): 515 to 872 s each on 4 vCPUs (AMD EPYC).", "r²SCAN+rVV10 relaxation of the stack in our DFT code, 16 runs (208 atoms): 94 to 367 s each on 16 vCPUs (AMD EPYC, Intel Xeon)."]}